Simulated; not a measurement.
{"formula": "ZnGeP2", "space_group": "I-42d", "property": "the electronic and static permittivities, Born charges and optical vibrations at Γ", "method": {"name": "the dielectric response, starting from the crystal as relaxed in r²SCAN+D3", "program": "our DFT code", "run_in": "r²SCAN+D3", "as_run": ["Our DFT code calculated the response to a field and the vibrations at Γ by perturbation theory in r²SCAN+D3, for the relaxed crystal. The k-mesh may be coarse for the vibrations. It wasn't refined further, since a small error in their forces would change the static permittivity by under 4%."], "by_quantity": ["birefringence: r²SCAN+D3, of the electrons alone, at long wavelengths; in size", "refractive index: r²SCAN+D3, of the electrons alone, at long wavelengths"], "in_general": "Perturbation theory gives the electronic permittivity and, except in most magnets, the Born charges. Where it can't take the ground state's functional, another stands in. Harmonic vibrations give the ions' part. Against measurements, r²SCAN's electronic permittivity was typically 5% off (HSE06's 2%), at worst 31% high or 66% low, and the top frequency 3%. Across 120 crystals, r²SCAN's static permittivity was typically 4% off below 20, and 21% above. Our DFT code gives the electrons' response and force constants. A repeat uses VASP. Our own scripts take slopes where runs give only forces or Berry phases, impose symmetry and sum rules, find the modes, and apply Gonze and Lee's formulas."}, "caution": "Some of these results are doubtful; see the notes after them.", "structure": {"cell": {"a": 5.419, "c": 10.676}, "sites": [["Zn", "4a", 0, 0, 0], ["Ge", "4b", 0, 0, 0.5], ["P", "8d", 0.2538, 0.25, 0.125]], "relaxed_in": "r²SCAN+D3", "starting_structure": "a measured one from the Crystallography Open Database"}, "values": {"electronic_permittivity": 10.49, "static_permittivity": 12.0, "refractive_index": 3.238, "birefringence": 0.037, "lowest_optical_vibration_at_Γ_in_cm⁻¹": 101, "highest_vibration_at_Γ_without_the_longitudinal_shift_in_cm⁻¹": 402, "highest_vibration_at_Γ_with_the_longitudinal_shift_in_cm⁻¹": 409}, "notes_on_the_results": {"notes": ["Our DFT code calculated the response to a field and the vibrations at Γ by perturbation theory in r²SCAN+D3, for the relaxed crystal. The k-mesh may be coarse for the vibrations. It wasn't refined further, since a small error in their forces would change the static permittivity by under 4%.", "Electronic permittivity ε∞, with the ions held: 10.40 in the plane of a and b and 10.65 along c, with a mean of 10.49. Well below the gap and above the vibrations, the mean gives a refractive index of 3.238, and the birefringence is 0.037, with the higher index for a field along c.", "Born charges in e, as means over directions: Zn +1.54, Ge +2.11, P −1.83.", "Static permittivity, with the ions free and the cell held: 11.9 in the plane of a and b and 12.2 along c, with a mean of 12.0. Of the 1.55 that the ions add to the mean, 0.43 comes from the vibration at 346 cm⁻¹ (kinetic energy 74% P and 18% Zn), 0.39 from that at 370 cm⁻¹ (72% P and 24% Ge) and 0.34 from that at 384 cm⁻¹ (75% P and 25% Ge). The lowest vibration that adds 0.1 or more is at 336 cm⁻¹ (80% P and 20% Zn), and adds 0.23. The polar vibrations' mean frequency, weighted by what each adds and taken over inverse squares, is 361 cm⁻¹. That leaves out those under 336 cm⁻¹, which together add only 0.07.", "Optical vibrations at Γ, without the longitudinal shift, in cm⁻¹: 101* (×2), 125*, 127, 146* (×2), 208* (×2), 248, 328, 332, 336* (×2), 346*, 370* (×2), 371, 384* (×2), 392, 402*. Those marked * are infrared-active. The lowest one's kinetic energy is 61% Zn, 20% P and 19% Ge, and the highest one's 82% P and 17% Ge. With the field that a long polar wave brings, the highest frequency in any direction is 409 cm⁻¹."]}, "run_times": {"this_calculation": ["Our DFT code, r²SCAN+D3 DFPT Γ-point phonons, permittivity and Born charges with their ground state (8 atoms, 5×5×5 k-mesh, 6×6×6 k-mesh for the field's response in a reduced basis): 4.3 min on 16 vCPUs (Intel Xeon)."]}}